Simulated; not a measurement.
{"material": "amorphous Hf₀.₉P₀.₁O₂.₀₅ on 4H-SiC", "family": "amorphous insulators on GaN and silicon carbide", "design": {"channel": "4H-SiC", "host": "Hf", "guest": "P", "share": 0.1, "nitrogen": 0}, "what": "one periodic stack of amorphous Hf₀.₉P₀.₁O₂.₀₅ and 4H-SiC(0001), with two interfaces", "formula": "Hf32C120H24O86P4Si120", "method": "Quenched from the melt with the learned potential PET-MAD, and partly relaxed in r²SCAN with the channel's inner planes held. The barriers use this stack's line-up, HSE06 edges for the channel, and dielectric-dependent PBE0 edges for the vibrating glass. The channel is two mirrored halves, whose backs are capped with hydrogen and face each other across a gap.", "check_against_measurements": {"summary": "Barriers for holes were compared with 18 photoemission values from three groups, mostly of simple oxides on GaN. A change of insulator within one group's values was 0.63 eV off, against 1.03 eV for predicting no change, but among the metal oxides alone it was hardly better than predicting no change. Barriers for electrons failed the same check (1.6 eV off, no better than no change), and oxynitrides, the interface's own dipole and the other properties are unchecked.", "properties": {"barrier for holes": {"bar": "missed, with an error in a change of 0.63 eV, where 0.5 was allowed and predicting no change gives 1.03", "least_change_taken_as_resolved": "0.65 eV"}}, "failed": {"barrier for electrons": "an error in a change of 1.63 eV, against a bar of 0.50 and 1.60 for predicting no change"}}, "known_limit": "Against 12 measured cases on GaN and SiC, ten of this method's conduction edges were within about 0.8 eV, as often high as low. MgO's was about 3 eV too low, and that of an oxide of Al and Ti 1.5 eV too high. So a change in the barrier for electrons between insulators was no better than predicting none.", "caveats": ["By our own rule, a cell is partly crystallised if its cations' strongest Bragg peak is over half a perfect crystal's. Glassy ones have 0.15 to 0.4 of it, and some lie between.", "The hybrid's gaps of these glasses can miss those of real films by about 2 eV either way. Silica's is 9.9 eV against a measured 8.9 (Afanas'ev and Stesmans, 2000), and MgO's barriers on GaN are 2.3 eV for holes and 0.1 for electrons, against a measured 1.2 and 2.8 (Supardan and colleagues, 2019)."], "against_photoemission": "This very pair wasn't compared. In the check's HfO₂ on 4H-SiC, the insulator's conduction edge over the channel's valence edge is 0.23 eV above one group's measured value, and the barrier for holes is 0.57 eV above one group's measured value. This design may miss by another amount.", "quench_ps": 13.8, "partly_crystallised": false, "strongest_bragg_peak_of_the_cations": 0.282, "barriers_ev": {"electrons": 1.026, "holes": 2.232}, "r2scan_gap_at_one_k_point_ev": 2.921, "largest_force_left_ev_angstrom": 0.08, "structure_from_learned_potential": {"lattice_angstrom": [[9.228, 5.328, 0.0], [-9.228, 5.328, 0.0], [0.0, 0.0, 47.604]], "sites_fractional": [["Si", 0.0077, 0.5039, 0.5753], ["Si", 0.1701, 0.8363, 0.5767], ["Si", 0.0017, 0.0037, 0.5759], ["Si", 0.1705, 0.3372, 0.5766], ["Si", 0.3384, 0.6691, 0.576], ["Si", 0.336, 0.1669, 0.5753], ["Si", 0.5046, 0.5049, 0.5756], ["Si", 0.6702, 0.8382, 0.5747], ["Si", 0.4989, 0.9997, 0.5752], ["Si", 0.6712, 0.3332, 0.5762], ["Si", 0.8367, 0.669, 0.5757], ["Si", 0.8328, 0.1679, 0.5779], ["C", 0.1722, 0.6708, 0.5626], ["C", 0.3332, 0.0003, 0.562], ["C", 0.1694, 0.1697, 0.5631], ["C", 0.3371, 0.5023, 0.5625], ["C", 0.5023, 0.8343, 0.5621], ["C", 0.5048, 0.3368, 0.5631], ["C", 0.6704, 0.6702, 0.5627], ["C", 0.8355, 0.0048, 0.5626], ["C", 0.6687, 0.1671, 0.5631], ["C", 0.8373, 0.5011, 0.563], ["C", 0.0032, 0.8363, 0.563], ["C", 0.0005, 0.3331, 0.5635], ["Si", 0.1678, 0.6677, 0.5229], ["Si", 0.3327, 0.9996, 0.5227], ["Si", 0.167, 0.1672, 0.5232], ["Si", 0.3338, 0.5003, 0.5229], ["Si", 0.5, 0.8332, 0.5227], ["Si", 0.5009, 0.334, 0.5231], ["Si", 0.6672, 0.6672, 0.5228], ["Si", 0.8336, 0.0014, 0.5229], ["Si", 0.6674, 0.1668, 0.5231], ["Si", 0.8339, 0.4999, 0.5231], ["Si", 0.0008, 0.834, 0.5231], ["Si", 0.9995, 0.3327, 0.5233], ["C", 0.1667, 0.5, 0.5097], ["C", 0.3333, 0.8333, 0.5097], ["C", 0.1667, 1.0, 0.5097], ["C", 0.3333, 0.3333, 0.5097], ["C", 0.5, 0.6667, 0.5097], ["C", 0.5, 0.1667, 0.5097], ["C", 0.6667, 0.5, 0.5097], ["C", 0.8333, 0.8333, 0.5097], ["C", 0.6667, 1.0, 0.5097], ["C", 0.8333, 0.3333, 0.5097], ["C", 0.0, 0.6667, 0.5097], ["C", 0.0, 0.1667, 0.5097], ["Si", 0.1667, 0.5, 0.4699], ["Si", 0.3333, 0.8333, 0.4699], ["Si", 0.1667, 1.0, 0.4699], ["Si", 0.3333, 0.3333, 0.4699], ["Si", 0.5, 0.6667, 0.4699], ["Si", 0.5, 0.1667, 0.4699], ["Si", 0.6667, 0.5, 0.4699], ["Si", 0.8333, 0.8333, 0.4699], ["Si", 0.6667, 1.0, 0.4699], ["Si", 0.8333, 0.3333, 0.4699], ["Si", 0.0, 0.6667, 0.4699], ["Si", 0.0, 0.1667, 0.4699], ["C", 0.1667, 0.6667, 0.4566], ["C", 0.3333, 0.0, 0.4566], ["C", 0.1667, 0.1667, 0.4566], ["C", 0.3333, 0.5, 0.4566], ["C", 0.5, 0.8333, 0.4566], ["C", 0.5, 0.3333, 0.4566], ["C", 0.6667, 0.6667, 0.4566], ["C", 0.8333, 0.0, 0.4566], ["C", 0.6667, 0.1667, 0.4566], ["C", 0.8333, 0.5, 0.4566], ["C", 0.0, 0.8333, 0.4566], ["C", 0.0, 0.3333, 0.4566], ["Si", 0.1667, 0.6667, 0.417], ["Si", 0.3333, 0.0, 0.417], ["Si", 0.1667, 0.1667, 0.417], ["Si", 0.3333, 0.5, 0.417], ["Si", 0.5, 0.8333, 0.417], ["Si", 0.5, 0.3333, 0.417], ["Si", 0.6667, 0.6667, 0.417], ["Si", 0.8333, 0.0, 0.417], ["Si", 0.6667, 0.1667, 0.417], ["Si", 0.8333, 0.5, 0.417], ["Si", 0.0, 0.8333, 0.417], ["Si", 0.0, 0.3333, 0.417], ["C", 1.0, 0.5, 0.4039], ["C", 0.1667, 0.8333, 0.4039], ["C", 0.0, 0.0, 0.4039], ["C", 0.1667, 0.3333, 0.4039], ["C", 0.3333, 0.6667, 0.4039], ["C", 0.3333, 0.1667, 0.4039], ["C", 0.5, 0.5, 0.4039], ["C", 0.6667, 0.8333, 0.4039], ["C", 0.5, 1.0, 0.4039], ["C", 0.6667, 0.3333, 0.4039], ["C", 0.8333, 0.6667, 0.4039], ["C", 0.8333, 0.1667, 0.4039], ["Si", 1.0, 0.5, 0.3641], ["Si", 0.1667, 0.8333, 0.3641], ["Si", 0.0, 0.0, 0.3641], ["Si", 0.1667, 0.3333, 0.3641], ["Si", 0.3333, 0.6667, 0.3641], ["Si", 0.3333, 0.1667, 0.3641], ["Si", 0.5, 0.5, 0.3641], ["Si", 0.6667, 0.8333, 0.3641], ["Si", 0.5, 1.0, 0.3641], ["Si", 0.6667, 0.3333, 0.3641], ["Si", 0.8333, 0.6667, 0.3641], ["Si", 0.8333, 0.1667, 0.3641], ["C", 0.1667, 0.6667, 0.3509], ["C", 0.3333, 0.0, 0.3509], ["C", 0.1667, 0.1667, 0.3509], ["C", 0.3333, 0.5, 0.3509], ["C", 0.5, 0.8333, 0.3509], ["C", 0.5, 0.3333, 0.3509], ["C", 0.6667, 0.6667, 0.3509], ["C", 0.8333, 0.0, 0.3509], ["C", 0.6667, 0.1667, 0.3509], ["C", 0.8333, 0.5, 0.3509], ["C", 0.0, 0.8333, 0.3509], ["C", 0.0, 0.3333, 0.3509], ["H", 0.1667, 0.6667, 0.3284], ["H", 0.3333, 0.0, 0.3284], ["H", 0.1667, 0.1667, 0.3284], ["H", 0.3333, 0.5, 0.3284], ["H", 0.5, 0.8333, 0.3284], ["H", 0.5, 0.3333, 0.3284], ["H", 0.6667, 0.6667, 0.3284], ["H", 0.8333, 0.0, 0.3284], ["H", 0.6667, 0.1667, 0.3284], ["H", 0.8333, 0.5, 0.3284], ["H", 0.0, 0.8333, 0.3284], ["H", 0.0, 0.3333, 0.3284], ["Si", 0.9974, 0.5086, 0.9968], ["Si", 0.169, 0.8378, 0.9987], ["Si", 0.9943, 0.0013, 0.0018], ["Si", 0.1647, 0.3336, 0.9985], ["Si", 0.3295, 0.6703, 0.9998], ["Si", 0.3304, 0.1701, 0.9995], ["Si", 0.4958, 0.5051, 0.0005], ["Si", 0.6638, 0.8359, 0.0001], ["Si", 0.4982, 0.0029, 0.0005], ["Si", 0.667, 0.3382, 0.0002], ["Si", 0.8308, 0.6706, 0.9999], ["Si", 0.8283, 0.1662, 0.9989], ["C", 0.1645, 0.67, 0.0126], ["C", 0.3317, 0.0048, 0.0126], ["C", 0.1655, 0.1695, 0.0131], ["C", 0.3285, 0.5023, 0.0127], ["C", 0.4967, 0.8348, 0.0133], ["C", 0.4973, 0.3365, 0.0126], ["C", 0.6638, 0.669, 0.013], ["C", 0.8287, 0.0016, 0.0141], ["C", 0.6646, 0.1699, 0.013], ["C", 0.8323, 0.5036, 0.0129], ["C", 0.0007, 0.8355, 0.0129], ["C", 0.9981, 0.3375, 0.0104], ["Si", 0.1659, 0.667, 0.0524], ["Si", 0.3327, 0.0008, 0.0527], ["Si", 0.1669, 0.1675, 0.0529], ["Si", 0.3321, 0.5004, 0.0527], ["Si", 0.4994, 0.8334, 0.0529], ["Si", 0.4994, 0.3336, 0.0527], ["Si", 0.6663, 0.667, 0.0528], ["Si", 0.8322, 0.0003, 0.0531], ["Si", 0.6666, 0.1673, 0.0527], ["Si", 0.8337, 0.5006, 0.0525], ["Si", 0.0004, 0.8333, 0.0527], ["Si", 0.9998, 0.3345, 0.0516], ["C", 0.1667, 0.5, 0.066], ["C", 0.3333, 0.8333, 0.066], ["C", 0.1667, 1.0, 0.066], ["C", 0.3333, 0.3333, 0.066], ["C", 0.5, 0.6667, 0.066], ["C", 0.5, 0.1667, 0.066], ["C", 0.6667, 0.5, 0.066], ["C", 0.8333, 0.8333, 0.066], ["C", 0.6667, 1.0, 0.066], ["C", 0.8333, 0.3333, 0.066], ["C", 0.0, 0.6667, 0.066], ["C", 0.0, 0.1667, 0.066], ["Si", 0.1667, 0.5, 0.1058], ["Si", 0.3333, 0.8333, 0.1058], ["Si", 0.1667, 1.0, 0.1058], ["Si", 0.3333, 0.3333, 0.1058], ["Si", 0.5, 0.6667, 0.1058], ["Si", 0.5, 0.1667, 0.1058], ["Si", 0.6667, 0.5, 0.1058], ["Si", 0.8333, 0.8333, 0.1058], ["Si", 0.6667, 1.0, 0.1058], ["Si", 0.8333, 0.3333, 0.1058], ["Si", 0.0, 0.6667, 0.1058], ["Si", 0.0, 0.1667, 0.1058], ["C", 0.1667, 0.6667, 0.119], ["C", 0.3333, 0.0, 0.119], ["C", 0.1667, 0.1667, 0.119], ["C", 0.3333, 0.5, 0.119], ["C", 0.5, 0.8333, 0.119], ["C", 0.5, 0.3333, 0.119], ["C", 0.6667, 0.6667, 0.119], ["C", 0.8333, 0.0, 0.119], ["C", 0.6667, 0.1667, 0.119], ["C", 0.8333, 0.5, 0.119], ["C", 0.0, 0.8333, 0.119], ["C", 0.0, 0.3333, 0.119], ["Si", 0.1667, 0.6667, 0.1587], ["Si", 0.3333, 0.0, 0.1587], ["Si", 0.1667, 0.1667, 0.1587], ["Si", 0.3333, 0.5, 0.1587], ["Si", 0.5, 0.8333, 0.1587], ["Si", 0.5, 0.3333, 0.1587], ["Si", 0.6667, 0.6667, 0.1587], ["Si", 0.8333, 0.0, 0.1587], ["Si", 0.6667, 0.1667, 0.1587], ["Si", 0.8333, 0.5, 0.1587], ["Si", 0.0, 0.8333, 0.1587], ["Si", 0.0, 0.3333, 0.1587], ["C", 1.0, 0.5, 0.1718], ["C", 0.1667, 0.8333, 0.1718], ["C", 0.0, 0.0, 0.1718], ["C", 0.1667, 0.3333, 0.1718], ["C", 0.3333, 0.6667, 0.1718], ["C", 0.3333, 0.1667, 0.1718], ["C", 0.5, 0.5, 0.1718], ["C", 0.6667, 0.8333, 0.1718], ["C", 0.5, 1.0, 0.1718], ["C", 0.6667, 0.3333, 0.1718], ["C", 0.8333, 0.6667, 0.1718], ["C", 0.8333, 0.1667, 0.1718], ["Si", 1.0, 0.5, 0.2116], ["Si", 0.1667, 0.8333, 0.2116], ["Si", 0.0, 0.0, 0.2116], ["Si", 0.1667, 0.3333, 0.2116], ["Si", 0.3333, 0.6667, 0.2116], ["Si", 0.3333, 0.1667, 0.2116], ["Si", 0.5, 0.5, 0.2116], ["Si", 0.6667, 0.8333, 0.2116], ["Si", 0.5, 1.0, 0.2116], ["Si", 0.6667, 0.3333, 0.2116], ["Si", 0.8333, 0.6667, 0.2116], ["Si", 0.8333, 0.1667, 0.2116], ["C", 0.1667, 0.6667, 0.2248], ["C", 0.3333, 0.0, 0.2248], ["C", 0.1667, 0.1667, 0.2248], ["C", 0.3333, 0.5, 0.2248], ["C", 0.5, 0.8333, 0.2248], ["C", 0.5, 0.3333, 0.2248], ["C", 0.6667, 0.6667, 0.2248], ["C", 0.8333, 0.0, 0.2248], ["C", 0.6667, 0.1667, 0.2248], ["C", 0.8333, 0.5, 0.2248], ["C", 0.0, 0.8333, 0.2248], ["C", 0.0, 0.3333, 0.2248], ["H", 0.1667, 0.6667, 0.2473], ["H", 0.3333, 0.0, 0.2473], ["H", 0.1667, 0.1667, 0.2473], ["H", 0.3333, 0.5, 0.2473], ["H", 0.5, 0.8333, 0.2473], ["H", 0.5, 0.3333, 0.2473], ["H", 0.6667, 0.6667, 0.2473], ["H", 0.8333, 0.0, 0.2473], ["H", 0.6667, 0.1667, 0.2473], ["H", 0.8333, 0.5, 0.2473], ["H", 0.0, 0.8333, 0.2473], ["H", 0.0, 0.3333, 0.2473], ["Hf", 0.7484, 0.99, 0.937], ["P", 0.9884, 0.1834, 0.7824], ["O", 0.3089, 0.0034, 0.7537], ["O", 0.994, 0.5816, 0.713], ["Hf", 0.8323, 0.6785, 0.8088], ["Hf", 0.1761, 0.4908, 0.6399], ["O", 0.8396, 0.7911, 0.8462], ["O", 0.4994, 0.0651, 0.7165], ["O", 0.4853, 0.9909, 0.9665], ["Hf", 0.1332, 0.7702, 0.6965], ["O", 0.086, 0.3587, 0.8508], ["Hf", 0.5109, 0.3508, 0.9438], ["O", 0.8807, 0.1748, 0.7587], ["O", 0.1168, 0.8753, 0.8707], ["O", 0.9888, 0.0071, 0.6098], ["O", 0.4695, 0.3619, 0.7766], ["O", 0.7945, 0.0976, 0.6687], ["O", 0.3252, 0.6714, 0.9643], ["Hf", 0.7743, 0.9374, 0.8345], ["O", 0.168, 0.7415, 0.9122], ["Hf", 0.5156, 0.3139, 0.8141], ["O", 0.7788, 0.5907, 0.7705], ["O", 0.95, 0.1119, 0.92], ["O", 0.1433, 0.4125, 0.9105], ["O", 0.6308, 0.3896, 0.6656], ["O", 0.2746, 0.9712, 0.6769], ["O", 0.5006, 0.9211, 0.7565], ["O", 0.5137, 0.5103, 0.6109], ["O", 0.0349, 0.7143, 0.8104], ["Hf", 0.3753, 0.8562, 0.9362], ["O", 0.8444, 0.6658, 0.6099], ["O", 0.1792, 0.3293, 0.9635], ["O", 0.0289, 0.5183, 0.6099], ["O", 0.719, 0.8, 0.6609], ["O", 0.7709, 0.8287, 0.7953], ["Hf", 0.3977, 0.3217, 0.8769], ["O", 0.4065, 0.5076, 0.8612], ["O", 0.0389, 0.1676, 0.7152], ["O", 0.5291, 0.2731, 0.9074], ["O", 0.7257, 0.8185, 0.9061], ["P", 0.2185, 0.8354, 0.885], ["O", 0.3492, 0.2586, 0.6622], ["O", 0.9061, 0.1196, 0.8093], ["Hf", 0.6036, 0.5101, 0.7494], ["O", 0.6748, 0.4992, 0.825], ["O", 0.7771, 0.2816, 0.6971], ["Hf", 0.5932, 0.1471, 0.8851], ["O", 0.872, 0.659, 0.9039], ["O", 0.7372, 0.6376, 0.7122], ["O", 0.3474, 0.1684, 0.6093], ["O", 0.9968, 0.5384, 0.9631], ["P", 0.5573, 0.0397, 0.8163], ["Hf", 0.4693, 0.2079, 0.6919], ["Hf", 0.8415, 0.9925, 0.6374], ["O", 0.5502, 0.6659, 0.7539], ["O", 0.5876, 0.8106, 0.854], ["Hf", 0.1637, 0.0639, 0.741], ["O", 0.1766, 0.695, 0.6581], ["O", 0.5871, 0.998, 0.9165], ["O", 0.9882, 0.0094, 0.9682], ["O", 0.8039, 0.2499, 0.8885], ["Hf", 0.5185, 0.7067, 0.6406], ["O", 0.3462, 0.6655, 0.6107], ["O", 0.5058, 0.2327, 0.8563], ["Hf", 0.7471, 0.2463, 0.6507], ["O", 0.1744, 0.3553, 0.6104], ["O", 0.3309, 0.1817, 0.9627], ["P", 0.4024, 0.9493, 0.7377], ["O", 0.6016, 0.3671, 0.7197], ["O", 0.0496, 0.9145, 0.9227], ["O", 0.4571, 0.4743, 0.9131], ["O", 0.9106, 0.0451, 0.8668], ["O", 0.8347, 0.6795, 0.9659], ["O", 0.3604, 0.5369, 0.6581], ["Hf", 0.2242, 0.7501, 0.8223], ["Hf", 0.2429, 0.4223, 0.8258], ["O", 0.0798, 0.3233, 0.6654], ["Hf", 0.6568, 0.8633, 0.764], ["Hf", 0.801, 0.4913, 0.6961], ["Hf", 0.1529, 0.1997, 0.6789], ["O", 0.4811, 0.501, 0.9657], ["O", 0.0431, 0.8914, 0.718], ["Hf", 0.8451, 0.1485, 0.7139], ["O", 0.3901, 0.9489, 0.8153], ["O", 0.8927, 0.4608, 0.6558], ["Hf", 0.9846, 0.6964, 0.9393], ["O", 0.1831, 0.8391, 0.9637], ["O", 0.6691, 0.3261, 0.6112], ["O", 0.6189, 0.0659, 0.8463], ["O", 0.1185, 0.333, 0.7883], ["O", 0.8089, 0.1473, 0.9652], ["O", 0.224, 0.2003, 0.8988], ["O", 0.2935, 0.8067, 0.7236], ["Hf", 0.1227, 0.1129, 0.9367], ["O", 0.9913, 0.0076, 0.6669], ["O", 0.822, 0.1604, 0.6138], ["Hf", 0.8447, 0.8294, 0.6956], ["Hf", 0.4975, 0.3351, 0.6315], ["O", 0.6612, 0.3458, 0.9657], ["Hf", 0.9857, 0.6559, 0.6353], ["Hf", 0.302, 0.5043, 0.9361], ["O", 0.7577, 0.9311, 0.7236], ["Hf", 0.5327, 0.6863, 0.886], ["O", 0.4047, 0.7048, 0.9139], ["O", 0.6238, 0.9543, 0.8028], ["O", 0.1684, 0.8291, 0.6119], ["O", 0.4857, 0.9896, 0.6085], ["O", 0.6594, 0.8382, 0.9659], ["O", 0.294, 0.2035, 0.7132], ["Hf", 0.9888, 0.251, 0.8856], ["O", 0.256, 0.7509, 0.8635], ["O", 0.9353, 0.7181, 0.6725], ["O", 0.0516, 0.0859, 0.7718], ["O", 0.5968, 0.1817, 0.8016], ["Hf", 0.359, 0.9201, 0.643], ["O", 0.5279, 0.1337, 0.6553], ["O", 0.4789, 0.8457, 0.6577], ["O", 0.6739, 0.8444, 0.6095], ["Hf", 0.9133, 0.8467, 0.8874], ["O", 0.2814, 0.6141, 0.8116], ["O", 0.3279, 0.2878, 0.8317], ["O", 0.3599, 0.9667, 0.8966]]}, "structure_after_r2scan": {"lattice_angstrom": [[9.228, 5.328, 0.0], [-9.228, 5.328, 0.0], [0.0, 0.0, 47.604]], "sites_fractional": [["Si", 0.0067, 0.5005, 0.5751], ["Si", 0.1686, 0.833, 0.5766], ["Si", 0.0012, 0.0011, 0.5759], ["Si", 0.1693, 0.3343, 0.5764], ["Si", 0.3371, 0.6663, 0.576], ["Si", 0.3351, 0.1644, 0.5755], ["Si", 0.5036, 0.502, 0.5756], ["Si", 0.6691, 0.8351, 0.5747], ["Si", 0.4981, 0.9969, 0.5752], ["Si", 0.6707, 0.3304, 0.5761], ["Si", 0.836, 0.6663, 0.5757], ["Si", 0.832, 0.1646, 0.5777], ["C", 0.1712, 0.6682, 0.5626], ["C", 0.3325, 0.9982, 0.5622], ["C", 0.1689, 0.1674, 0.5632], ["C", 0.3362, 0.4999, 0.5627], ["C", 0.5016, 0.8321, 0.5622], ["C", 0.504, 0.3343, 0.5632], ["C", 0.6696, 0.6675, 0.5628], ["C", 0.8349, 0.0018, 0.5626], ["C", 0.6677, 0.1645, 0.5631], ["C", 0.8366, 0.4987, 0.5631], ["C", 0.0023, 0.8339, 0.5631], ["C", 0.9998, 0.3305, 0.5634], ["Si", 0.1678, 0.6673, 0.5229], ["Si", 0.3324, 0.9991, 0.5228], ["Si", 0.167, 0.1668, 0.5232], ["Si", 0.3338, 0.4999, 0.523], ["Si", 0.4999, 0.8328, 0.5227], ["Si", 0.5008, 0.3336, 0.5231], ["Si", 0.6671, 0.6667, 0.5228], ["Si", 0.8334, 0.0008, 0.523], ["Si", 0.6672, 0.1663, 0.5231], ["Si", 0.8338, 0.4995, 0.5231], ["Si", 0.0007, 0.8335, 0.5232], ["Si", 0.9993, 0.332, 0.5233], ["C", 0.1667, 0.5, 0.5097], ["C", 0.3333, 0.8333, 0.5097], ["C", 0.1667, 1.0, 0.5097], ["C", 0.3333, 0.3333, 0.5097], ["C", 0.5, 0.6667, 0.5097], ["C", 0.5, 0.1667, 0.5097], ["C", 0.6667, 0.5, 0.5097], ["C", 0.8333, 0.8333, 0.5097], ["C", 0.6667, 1.0, 0.5097], ["C", 0.8333, 0.3333, 0.5097], ["C", 0.0, 0.6667, 0.5097], ["C", 0.0, 0.1667, 0.5097], ["Si", 0.1667, 0.5, 0.4699], ["Si", 0.3333, 0.8333, 0.4699], ["Si", 0.1667, 1.0, 0.4699], ["Si", 0.3333, 0.3333, 0.4699], ["Si", 0.5, 0.6667, 0.4699], ["Si", 0.5, 0.1667, 0.4699], ["Si", 0.6667, 0.5, 0.4699], ["Si", 0.8333, 0.8333, 0.4699], ["Si", 0.6667, 1.0, 0.4699], ["Si", 0.8333, 0.3333, 0.4699], ["Si", 0.0, 0.6667, 0.4699], ["Si", 0.0, 0.1667, 0.4699], ["C", 0.1667, 0.6667, 0.4566], ["C", 0.3333, 0.0, 0.4566], ["C", 0.1667, 0.1667, 0.4566], ["C", 0.3333, 0.5, 0.4566], ["C", 0.5, 0.8333, 0.4566], ["C", 0.5, 0.3333, 0.4566], ["C", 0.6667, 0.6667, 0.4566], ["C", 0.8333, 0.0, 0.4566], ["C", 0.6667, 0.1667, 0.4566], ["C", 0.8333, 0.5, 0.4566], ["C", 0.0, 0.8333, 0.4566], ["C", 0.0, 0.3333, 0.4566], ["Si", 0.1667, 0.6667, 0.417], ["Si", 0.3333, 0.0, 0.417], ["Si", 0.1667, 0.1667, 0.417], ["Si", 0.3333, 0.5, 0.417], ["Si", 0.5, 0.8333, 0.417], ["Si", 0.5, 0.3333, 0.417], ["Si", 0.6667, 0.6667, 0.417], ["Si", 0.8333, 0.0, 0.417], ["Si", 0.6667, 0.1667, 0.417], ["Si", 0.8333, 0.5, 0.417], ["Si", 0.0, 0.8333, 0.417], ["Si", 0.0, 0.3333, 0.417], ["C", 1.0, 0.5, 0.4039], ["C", 0.1667, 0.8333, 0.4039], ["C", 0.0, 0.0, 0.4039], ["C", 0.1667, 0.3333, 0.4039], ["C", 0.3333, 0.6667, 0.4039], ["C", 0.3333, 0.1667, 0.4039], ["C", 0.5, 0.5, 0.4039], ["C", 0.6667, 0.8333, 0.4039], ["C", 0.5, 1.0, 0.4039], ["C", 0.6667, 0.3333, 0.4039], ["C", 0.8333, 0.6667, 0.4039], ["C", 0.8333, 0.1667, 0.4039], ["Si", 1.0, 0.5, 0.3641], ["Si", 0.1667, 0.8333, 0.3641], ["Si", 0.0, 0.0, 0.3641], ["Si", 0.1667, 0.3333, 0.3641], ["Si", 0.3333, 0.6667, 0.3641], ["Si", 0.3333, 0.1667, 0.3641], ["Si", 0.5, 0.5, 0.3641], ["Si", 0.6667, 0.8333, 0.3641], ["Si", 0.5, 1.0, 0.3641], ["Si", 0.6667, 0.3333, 0.3641], ["Si", 0.8333, 0.6667, 0.3641], ["Si", 0.8333, 0.1667, 0.3641], ["C", 0.1667, 0.6667, 0.3509], ["C", 0.3333, 0.0, 0.3509], ["C", 0.1667, 0.1667, 0.3509], ["C", 0.3333, 0.5, 0.3509], ["C", 0.5, 0.8333, 0.3509], ["C", 0.5, 0.3333, 0.3509], ["C", 0.6667, 0.6667, 0.3509], ["C", 0.8333, 0.0, 0.3509], ["C", 0.6667, 0.1667, 0.3509], ["C", 0.8333, 0.5, 0.3509], ["C", 0.0, 0.8333, 0.3509], ["C", 0.0, 0.3333, 0.3509], ["H", 0.1667, 0.6667, 0.3284], ["H", 0.3333, 0.0, 0.3284], ["H", 0.1667, 0.1667, 0.3284], ["H", 0.3333, 0.5, 0.3284], ["H", 0.5, 0.8333, 0.3284], ["H", 0.5, 0.3333, 0.3284], ["H", 0.6667, 0.6667, 0.3284], ["H", 0.8333, 0.0, 0.3284], ["H", 0.6667, 0.1667, 0.3284], ["H", 0.8333, 0.5, 0.3284], ["H", 0.0, 0.8333, 0.3284], ["H", 0.0, 0.3333, 0.3284], ["Si", 0.9975, 0.5044, 0.9974], ["Si", 0.1681, 0.8342, 0.999], ["Si", 0.9938, 0.9981, 0.0015], ["Si", 0.1646, 0.3306, 0.9986], ["Si", 0.3297, 0.6669, 1.0], ["Si", 0.3304, 0.1665, 0.9998], ["Si", 0.4961, 0.5011, 0.0005], ["Si", 0.6634, 0.8326, 0.0003], ["Si", 0.4975, 0.9996, 0.0005], ["Si", 0.6678, 0.3355, 0.0006], ["Si", 0.8315, 0.6679, 0.0], ["Si", 0.8282, 0.1628, 0.9988], ["C", 0.1648, 0.667, 0.0127], ["C", 0.3316, 0.0017, 0.0127], ["C", 0.1648, 0.1661, 0.0129], ["C", 0.3292, 0.4996, 0.0127], ["C", 0.4967, 0.8323, 0.0133], ["C", 0.4974, 0.3334, 0.0127], ["C", 0.6639, 0.666, 0.013], ["C", 0.8289, 0.9988, 0.014], ["C", 0.6647, 0.167, 0.0128], ["C", 0.8326, 0.5013, 0.0131], ["C", 0.0003, 0.8335, 0.0129], ["C", 0.9977, 0.334, 0.0105], ["Si", 0.166, 0.6665, 0.0524], ["Si", 0.3326, 0.0002, 0.0527], ["Si", 0.1666, 0.1667, 0.0528], ["Si", 0.3322, 0.5, 0.0527], ["Si", 0.4993, 0.8329, 0.0529], ["Si", 0.4993, 0.333, 0.0528], ["Si", 0.6663, 0.6664, 0.0528], ["Si", 0.8322, 0.9997, 0.0531], ["Si", 0.6665, 0.1666, 0.0526], ["Si", 0.8337, 0.5003, 0.0526], ["Si", 0.0004, 0.833, 0.0527], ["Si", 0.9996, 0.3337, 0.0517], ["C", 0.1667, 0.5, 0.066], ["C", 0.3333, 0.8333, 0.066], ["C", 0.1667, 1.0, 0.066], ["C", 0.3333, 0.3333, 0.066], ["C", 0.5, 0.6667, 0.066], ["C", 0.5, 0.1667, 0.066], ["C", 0.6667, 0.5, 0.066], ["C", 0.8333, 0.8333, 0.066], ["C", 0.6667, 1.0, 0.066], ["C", 0.8333, 0.3333, 0.066], ["C", 0.0, 0.6667, 0.066], ["C", 0.0, 0.1667, 0.066], ["Si", 0.1667, 0.5, 0.1058], ["Si", 0.3333, 0.8333, 0.1058], ["Si", 0.1667, 1.0, 0.1058], ["Si", 0.3333, 0.3333, 0.1058], ["Si", 0.5, 0.6667, 0.1058], ["Si", 0.5, 0.1667, 0.1058], ["Si", 0.6667, 0.5, 0.1058], ["Si", 0.8333, 0.8333, 0.1058], ["Si", 0.6667, 1.0, 0.1058], ["Si", 0.8333, 0.3333, 0.1058], ["Si", 0.0, 0.6667, 0.1058], ["Si", 0.0, 0.1667, 0.1058], ["C", 0.1667, 0.6667, 0.119], ["C", 0.3333, 0.0, 0.119], ["C", 0.1667, 0.1667, 0.119], ["C", 0.3333, 0.5, 0.119], ["C", 0.5, 0.8333, 0.119], ["C", 0.5, 0.3333, 0.119], ["C", 0.6667, 0.6667, 0.119], ["C", 0.8333, 0.0, 0.119], ["C", 0.6667, 0.1667, 0.119], ["C", 0.8333, 0.5, 0.119], ["C", 0.0, 0.8333, 0.119], ["C", 0.0, 0.3333, 0.119], ["Si", 0.1667, 0.6667, 0.1587], ["Si", 0.3333, 0.0, 0.1587], ["Si", 0.1667, 0.1667, 0.1587], ["Si", 0.3333, 0.5, 0.1587], ["Si", 0.5, 0.8333, 0.1587], ["Si", 0.5, 0.3333, 0.1587], ["Si", 0.6667, 0.6667, 0.1587], ["Si", 0.8333, 0.0, 0.1587], ["Si", 0.6667, 0.1667, 0.1587], ["Si", 0.8333, 0.5, 0.1587], ["Si", 0.0, 0.8333, 0.1587], ["Si", 0.0, 0.3333, 0.1587], ["C", 1.0, 0.5, 0.1718], ["C", 0.1667, 0.8333, 0.1718], ["C", 0.0, 0.0, 0.1718], ["C", 0.1667, 0.3333, 0.1718], ["C", 0.3333, 0.6667, 0.1718], ["C", 0.3333, 0.1667, 0.1718], ["C", 0.5, 0.5, 0.1718], ["C", 0.6667, 0.8333, 0.1718], ["C", 0.5, 1.0, 0.1718], ["C", 0.6667, 0.3333, 0.1718], ["C", 0.8333, 0.6667, 0.1718], ["C", 0.8333, 0.1667, 0.1718], ["Si", 1.0, 0.5, 0.2116], ["Si", 0.1667, 0.8333, 0.2116], ["Si", 0.0, 0.0, 0.2116], ["Si", 0.1667, 0.3333, 0.2116], ["Si", 0.3333, 0.6667, 0.2116], ["Si", 0.3333, 0.1667, 0.2116], ["Si", 0.5, 0.5, 0.2116], ["Si", 0.6667, 0.8333, 0.2116], ["Si", 0.5, 1.0, 0.2116], ["Si", 0.6667, 0.3333, 0.2116], ["Si", 0.8333, 0.6667, 0.2116], ["Si", 0.8333, 0.1667, 0.2116], ["C", 0.1667, 0.6667, 0.2248], ["C", 0.3333, 0.0, 0.2248], ["C", 0.1667, 0.1667, 0.2248], ["C", 0.3333, 0.5, 0.2248], ["C", 0.5, 0.8333, 0.2248], ["C", 0.5, 0.3333, 0.2248], ["C", 0.6667, 0.6667, 0.2248], ["C", 0.8333, 0.0, 0.2248], ["C", 0.6667, 0.1667, 0.2248], ["C", 0.8333, 0.5, 0.2248], ["C", 0.0, 0.8333, 0.2248], ["C", 0.0, 0.3333, 0.2248], ["H", 0.1667, 0.6667, 0.2473], ["H", 0.3333, 0.0, 0.2473], ["H", 0.1667, 0.1667, 0.2473], ["H", 0.3333, 0.5, 0.2473], ["H", 0.5, 0.8333, 0.2473], ["H", 0.5, 0.3333, 0.2473], ["H", 0.6667, 0.6667, 0.2473], ["H", 0.8333, 0.0, 0.2473], ["H", 0.6667, 0.1667, 0.2473], ["H", 0.8333, 0.5, 0.2473], ["H", 0.0, 0.8333, 0.2473], ["H", 0.0, 0.3333, 0.2473], ["Hf", 0.7581, 0.9829, 0.9375], ["P", 0.9904, 0.1724, 0.7821], ["O", 0.3033, 0.9864, 0.7541], ["O", 0.9949, 0.5688, 0.7129], ["Hf", 0.8348, 0.6644, 0.8083], ["Hf", 0.1713, 0.4788, 0.6403], ["O", 0.8454, 0.779, 0.8458], ["O", 0.496, 0.0523, 0.7174], ["O", 0.483, 0.9862, 0.9664], ["Hf", 0.1304, 0.7574, 0.6961], ["O", 0.097, 0.3448, 0.8506], ["Hf", 0.5135, 0.3413, 0.944], ["O", 0.8902, 0.1734, 0.758], ["O", 0.1216, 0.8589, 0.8709], ["O", 0.9898, 0.0038, 0.6098], ["O", 0.4738, 0.3497, 0.7773], ["O", 0.7959, 0.088, 0.6685], ["O", 0.3271, 0.6654, 0.9644], ["Hf", 0.7783, 0.924, 0.8343], ["O", 0.1728, 0.7305, 0.9131], ["Hf", 0.5219, 0.2992, 0.8143], ["O", 0.7799, 0.5768, 0.7701], ["O", 0.9578, 0.1069, 0.9199], ["O", 0.152, 0.4001, 0.9101], ["O", 0.6356, 0.3754, 0.6652], ["O", 0.2714, 0.9607, 0.6767], ["O", 0.4945, 0.9034, 0.757], ["O", 0.5125, 0.506, 0.611], ["O", 0.035, 0.6947, 0.8109], ["Hf", 0.3823, 0.8476, 0.9364], ["O", 0.8438, 0.6611, 0.61], ["O", 0.1808, 0.3257, 0.9639], ["O", 0.0259, 0.5106, 0.6096], ["O", 0.7152, 0.7884, 0.6608], ["O", 0.7715, 0.8142, 0.7949], ["Hf", 0.4036, 0.3071, 0.8771], ["O", 0.4153, 0.4954, 0.8613], ["O", 0.0384, 0.1467, 0.7149], ["O", 0.5312, 0.2563, 0.9082], ["O", 0.7322, 0.8069, 0.9063], ["P", 0.2216, 0.8162, 0.885], ["O", 0.3555, 0.2541, 0.6629], ["O", 0.9028, 0.1076, 0.8086], ["Hf", 0.6039, 0.4958, 0.7492], ["O", 0.6815, 0.4849, 0.8251], ["O", 0.7777, 0.2694, 0.6973], ["Hf", 0.6009, 0.1362, 0.8855], ["O", 0.8759, 0.646, 0.9039], ["O", 0.7366, 0.6251, 0.7124], ["O", 0.3473, 0.1664, 0.6096], ["O", 0.9976, 0.53, 0.9635], ["P", 0.5583, 0.0221, 0.8172], ["Hf", 0.4706, 0.1954, 0.6918], ["Hf", 0.8398, 0.982, 0.637], ["O", 0.5475, 0.6499, 0.7542], ["O", 0.594, 0.7968, 0.8545], ["Hf", 0.1592, 0.0486, 0.7404], ["O", 0.1744, 0.6853, 0.6579], ["O", 0.5946, 0.9891, 0.9172], ["O", 0.9852, 0.0034, 0.9676], ["O", 0.8112, 0.2422, 0.8883], ["Hf", 0.5148, 0.6978, 0.6402], ["O", 0.3434, 0.6613, 0.6109], ["O", 0.5154, 0.2215, 0.8566], ["Hf", 0.7461, 0.2363, 0.6502], ["O", 0.172, 0.3491, 0.6104], ["O", 0.3318, 0.1759, 0.9631], ["P", 0.3979, 0.9343, 0.7381], ["O", 0.6026, 0.3548, 0.7197], ["O", 0.0508, 0.9044, 0.9225], ["O", 0.4614, 0.4617, 0.9132], ["O", 0.9143, 0.0332, 0.8666], ["O", 0.8378, 0.6755, 0.9659], ["O", 0.3576, 0.5281, 0.6578], ["Hf", 0.2246, 0.7314, 0.8227], ["Hf", 0.253, 0.4093, 0.8256], ["O", 0.0837, 0.3086, 0.666], ["Hf", 0.6526, 0.8465, 0.7639], ["Hf", 0.8026, 0.4788, 0.696], ["Hf", 0.1544, 0.182, 0.6785], ["O", 0.4814, 0.4916, 0.9656], ["O", 0.0398, 0.8752, 0.7178], ["Hf", 0.8481, 0.1372, 0.7134], ["O", 0.391, 0.9323, 0.8182], ["O", 0.8987, 0.4492, 0.6558], ["Hf", 0.9866, 0.6864, 0.9399], ["O", 0.1798, 0.8334, 0.9641], ["O", 0.6688, 0.3221, 0.6112], ["O", 0.6272, 0.0524, 0.8467], ["O", 0.1244, 0.318, 0.789], ["O", 0.8101, 0.1405, 0.9651], ["O", 0.2302, 0.1852, 0.8988], ["O", 0.29, 0.7936, 0.7233], ["Hf", 0.1267, 0.1024, 0.9367], ["O", 0.9889, 0.9919, 0.6665], ["O", 0.8213, 0.154, 0.6137], ["Hf", 0.8413, 0.8149, 0.6949], ["Hf", 0.4986, 0.3312, 0.6313], ["O", 0.6639, 0.3421, 0.9661], ["Hf", 0.9842, 0.646, 0.6347], ["Hf", 0.3072, 0.496, 0.9365], ["O", 0.7568, 0.9196, 0.724], ["Hf", 0.5389, 0.6737, 0.8865], ["O", 0.4123, 0.6954, 0.9143], ["O", 0.6197, 0.9336, 0.8033], ["O", 0.1652, 0.8224, 0.6119], ["O", 0.4844, 0.9853, 0.6087], ["O", 0.6582, 0.8325, 0.966], ["O", 0.2937, 0.1862, 0.7132], ["Hf", 0.9944, 0.2404, 0.8854], ["O", 0.2488, 0.7218, 0.8641], ["O", 0.9307, 0.7026, 0.6724], ["O", 0.0488, 0.0709, 0.7717], ["O", 0.5965, 0.1622, 0.8019], ["Hf", 0.357, 0.9103, 0.6426], ["O", 0.5272, 0.12, 0.6558], ["O", 0.4763, 0.8362, 0.6578], ["O", 0.6715, 0.8387, 0.6095], ["Hf", 0.9181, 0.8326, 0.8871], ["O", 0.2884, 0.6013, 0.812], ["O", 0.3352, 0.2732, 0.8322], ["O", 0.3674, 0.947, 0.895]]}, "definitions": "The barrier for holes is the channel's valence edge less the insulator's, and that for electrons is the insulator's conduction edge less the channel's. By our own rule, the glass's valence edge passes over one filled level for every 20 anions, which in oxides usually puts it 0.2 to 0.7 eV under the highest, and with nitrogen can put it further. Its conduction edge passes over up to as many empty levels that are spread over fewer than ten atoms.", "run_times": ["r²SCAN and HSE06 on the channel's crystal (8 atoms): 8 s on 16 vCPUs (Intel Xeon).", "melt, quench and vibrations of the glass with PET-MAD, 6 runs (110 atoms): 2,249 to 2,726 s each on 4 vCPUs (AMD EPYC).", "r²SCAN relaxation of the glass in the DFT code, 6 runs (110 atoms): 255 to 842 s each on 16 vCPUs (AMD EPYC).", "levels of the glass in the DFT code, once with HSE06 and twice with dielectric-dependent PBE0, 6 runs (110 atoms): 584 to 987 s each on 16 vCPUs (AMD EPYC, Intel Xeon).", "melt and quench of the insulator on the channel with PET-MAD, 10 runs (290 atoms): 772 to 2,811 s each on 16 vCPUs (AMD EPYC, Intel Xeon).", "r²SCAN relaxation of the stack in the DFT code, 10 runs (386 atoms): 265 to 628 s each on 16 vCPUs (AMD EPYC, Intel Xeon)."]}